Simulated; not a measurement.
{"defect": "a dangling bond on N, backed by two Si", "passivant": "H", "place": "4.2 Å into the amorphous Si₃N₄ from interface 2, Si(001) under Si₃N₄", "stack": "Si₃N₄ on Si(001)", "series": ["H on the dangling bonds in a stack of Si₃N₄ on Si(001)"], "model": "The clean cell has 253 atoms and is 11.5 × 11.5 Å in the plane. It repeats 19 Å of Si and 10 Å of amorphous Si₃N₄, with no vacuum. In the plane the Si has r²SCAN's lattice constant (a = 5.444 Å). The film is one small network of about 2.9 g/cm³, which stands in for the glass. 12% of its atoms are H, which its band edges and permittivity leave out. The channel's atoms with one, two and three bonds to N number 1, 6 and 2 at interface 1, and 2, 5 and 3 at interface 2. The cell has one twofold N atom and one fourfold N atom. The cell is one of 48 networks that were annealed by switching bonds under a model of springs, with 18 H atoms on chosen sorts of site. The learned potential PET-MAD relaxed the lowest, and r²SCAN chose among eight for a low energy, a clean gap, a small field in the channel and a usual density. The cell was aged until 47 anneals and pushes with PET-MAD proposed nothing that r²SCAN put 0.01 eV lower. r²SCAN then relaxed its atoms and its period. A real interface has many local structures, and this is only one.", "method": "Plane-wave PAW DFT in our DFT code, with waves that fade out about a cutoff of 510 eV and end at 561, the one k-point (¼, ¼, ¼) and 0.01 eV of Gaussian smearing. The meta-GGA r²SCAN and the screened hybrid HSE06 each relaxed all the atoms, at a fixed lattice. The learned potential PET-MAD, which knows no charge, relaxed 11 starts of the bare defect and 14 with the passivant, and proposed their forms. Rough neutral single points, and then the relaxed states' orbitals, suggested which charges could be stable with the Fermi level between about -1.5 and 2.6 eV on HSE06's scale below. No charge past ±4 was tried, nor past ±2 in a cell that differs from the clean one only by an O atom or an added H. r²SCAN relaxed the likeliest forms, and any that were built by rule, with the charge +1, 0 or −1 when bare and 0 with the passivant. In each charge that the passivated one held, it also relaxed any new form among the lowest two that another learned potential found from those forms and 32 or more distortions. HSE06 relaxed the lowest of them, and further starts. Each charge's lowest state was then solved again with a free spin and a search for lower electronic states. A charge counts only if it stays at the defect, and its periodic images are removed by this study's own solution of Komsa and Pasquarello's model for layered dielectrics. The single points are only of the charges that HSE06 holds. So small a cell can't show a shallow level. A layer's band edges are calculated apart, in the same functional on a k-mesh, and lined up by the potential at its inner atoms. They are the bulk material's, and lack a thin layer's confinement, though a monolayer's are those of the lone sheet. A crystal's have r²SCAN's shift from spin–orbit coupling, which nothing else has, and a glass's lie in the tails of its bands. No energy has vibrations or temperature.", "known_errors": "Against 10 measured activation energies of H₂'s reaction with dangling bonds and of the H's loss, with zero-point terms, HSE06 was 0.35 eV off on average (16% of their size). That missed our marks, but beat predicting no change between like cases. The others' mean misses were: HISS 0.36 eV (17%), r²SCAN 0.39 eV (18%). At the Si and Ge of a channel, its barriers counted from H₂ in the gas were on average 0.33 eV too low (21%), and its energies to free an H atom 0.48 eV too high (18%). Some of the measured barriers count from H₂ dissolved in the oxide, which could move that first error by 0.1 eV (6%) either way. Those are all in Si, SiGe, SiC or SiO₂, and no other material's, passivant's or step's energy was checked. r²SCAN's anharmonic X–H stretches were on average 2.6% from 12 measured ones, some of them on free surfaces. That failed our check, as it did no better between like cases than predicting no change. Against 10 measured levels of dangling bonds at Si and SiC under SiO₂, HSE06 was 0.58 eV off on average (28% of the gap). That failed our check, as it did no better between like cases than predicting no change. On Si its +1/0 levels were on average 0.31 eV too low (28%), and its 0/−1 levels 0.13 eV too high (12%). On SiC those of a C adatom over a second-layer C, which may not be the measured centre, were 2.01 eV too high (62%). Against 46 measured levels of main-group defects in bulk crystals, placed in the middle of such stacks' channels, HSE06 gave a value for 43, and was 0.13 eV off on average (7% of the gap). That missed our marks, but beat predicting no change between like cases. Against 24 measured levels of transition metals placed likewise, HSE06 was 0.18 eV off on average (13% of the gap). That passed our check. Against 9 measured levels in insulators, which are less surely assigned, HSE06 gave a value for 7, and was 0.54 eV off on average (8% of the insulator's calculated gap), mostly too low. That missed our marks, but beat predicting no change between like cases. Against 36 measured valence offsets at insulators, HSE06 was 0.73 eV off on average (36% of their size), mostly too low. That missed our marks, but beat predicting no change between like cases. HSE06's isotropic hyperfine couplings were a median of 22% from 9 measured ones. That missed our marks, but beat predicting no change between like cases. This stack's HSE06 barrier for holes from Si into amorphous Si₃N₄, as a mean over its interfaces, is 0.43 eV (23%) under the median of 5 laboratories' measurements. This stack's HSE06 barrier for electrons from the valence edge of Si into amorphous Si₃N₄, as a mean over its interfaces, is 0.20 eV (6%) under one laboratory's measurement. At the nitride's K centre (a dangling bond on Si with three N behind it), HSE06 had the neutral's spin on that Si, as measured, at 6 of 6 sites, and the measured negative U at 2 of 6 sites (with no value at 1). The mean of its two levels was 1.22 eV too low (27% of the gap). This is no independent check. A 4×4 k-mesh moved r²SCAN's formation energies of seven defects by up to 0.03 eV (about 1%) in a stack on Si that is 12 Å wide, and a Si vacancy's by 0.18 eV (about 5%) in one of 11 Å. The search for forms had one round unless the method says two, and it can miss a lower one, above all in a glass. After one round, a harder search put some charge over 0.1 eV lower in r²SCAN in 18 of 70 random defects, by 0.55 eV on average (19% of those formation energies) and up to 1.3. After two, a third round did so in 8 of 50 others, by 0.47 eV on average (23% of those formation energies) and up to 1.0. A state with fewer than two unpaired electrons had our DFT code's light search for lower electronic states, and its standard one lowered none of 180 such states. In 139 defects, VASP's r²SCAN levels on the same structures differed by 0.02 eV on average (0.8% of the first layer's HSE06 gap). In 73 cases drawn at random, a wider search from another seed found a passivated form over 0.1 eV lower in r²SCAN for 21, by up to 3.44 eV (74% of its binding energy). In 69 cases, VASP's r²SCAN binding energy on the same structures differed by 0.03 eV on average (0.5%).", "notes": ["The passivated site is the clean stack's own, which was built round this H.", "In each charge the search preferred forms in which the passivant stays as a cap on that atom. One with other bonds can be lower.", "The lone interstitial: In HSE06's charge +1 it brings the new bonds N139–Si178 and N215–H254. In HSE06's charge −1 it brings the new bond Si176–H254.", "Bare: The defect may have further levels in its own layer's wider gap, since a charge whose orbital lies in the bands of Si can't be kept on it here.", "Bare: A level within about 1 eV of an edge of amorphous Si₃N₄ may be that of a carrier which the glass traps by itself, beside the defect.", "Bare: At a level outside the gap of Si, one of the two charges would in time give its carrier to those bands. It stays at the defect here, since this thin cell's gap is wider or its own atoms hold it.", "With the passivant: No other charge was run, as no form had an orbital at the defect that could take one in that range. This cell can't show a shallow level.", "With the passivant: The defect may have further levels in its own layer's wider gap, since a charge whose orbital lies in the bands of Si can't be kept on it here."], "conventions": "Edges, levels and orbitals count from each functional's own valence edge of Si, where that layer comes nearest to the bare defect, though a lone interstitial inside that layer counts from the edge at its own place. A built-in field makes that edge vary with depth, which moves any energy that changes the charge. A binding energy is what it takes to remove the passivant, and a reaction energy is negative where passivation gives energy off. An energy at an edge or at mid-gap has the Fermi level there in Si, and each defect in its lowest held charge. Atoms keep their numbers in the clean stack, added ones follow those, and z runs across the layers. Each near atom is at its periodic image nearest the defect, so a bond may cross the cell's edge. An IAO charge is an atom's charge in our DFT code's intrinsic atomic orbitals.", "band_edges_eV": {"HSE06": {"Si": {"valence": 0.0, "conduction": 1.13}, "amorphous Si₃N₄": {"valence": -1.53, "conduction": 2.92}}, "HISS": {"Si": {"valence": 0.0, "conduction": 1.41}, "amorphous Si₃N₄": {"valence": -1.81, "conduction": 3.46}}, "TASK": {"Si": {"valence": 0.0, "conduction": 1.0}, "amorphous Si₃N₄": {"valence": -1.43, "conduction": 3.08}}, "r²SCAN": {"Si": {"valence": 0.0, "conduction": 0.76}, "amorphous Si₃N₄": {"valence": -1.18, "conduction": 2.37}}, "G₀W₀ from HSE06, in the bulk crystal, on HSE06's scale, with no like correction to the defect's levels": {"known_error": "G₀W₀'s edges aren't shown to be better than the hybrids'. It has no vertex terms or vibrations, its gap of Si is 1.41 eV, or 26% over the 1.12 measured at room temperature, and a start from r²SCAN made seven crystals' gaps 6 to 15% narrower.", "Si": {"valence": -0.55, "conduction": 0.86}}}, "binding_energy_eV": {"against a free H atom": {"with both in charge 0": {"HSE06": 4.98, "HISS": 5.02}, "at the valence edge": {"HSE06": 4.48, "HISS": 4.78, "r²SCAN": 4.18}, "at mid-gap": {"HSE06": 3.92, "HISS": 4.08, "r²SCAN": 3.8}, "at the conduction edge": {"HSE06": 3.36, "HISS": 3.38, "r²SCAN": 3.42}}, "against interstitial H, as found at one place 4.3 Å into the amorphous Si₃N₄": {"at the valence edge, where HSE06 gives that the charge +1": {"HSE06": 1.73, "r²SCAN": 1.69}, "at mid-gap, where HSE06 gives that the charge +1": {"HSE06": 1.73, "r²SCAN": 1.69}, "at the conduction edge, where HSE06 gives that the charge −1": {"HSE06": 1.56, "r²SCAN": 1.58}}}, "reaction_energy_at_mid-gap_eV": {"exchanging atoms with H₂ molecules": {"HSE06": -1.65, "HISS": -1.82, "r²SCAN": -1.46}}, "effect on the gap of Si": {"bare, it has the charge −1 across the gap, as a fixed charge or an ionised acceptor; with the passivant, it is neutral across the gap": ["HSE06", "HISS", "r²SCAN"]}, "lowest_held_charges_as_the_Fermi_level_rises_through_that_gap": {"bare": {"HSE06": ["−1"], "HISS": ["−1"], "TASK": ["−1"], "r²SCAN": ["−1"]}, "passivated": {"HSE06": ["0"], "HISS": ["0"], "r²SCAN": ["0"]}}, "charge_transition_levels_eV": {"bare": {"+1/0": {"HSE06": -1.31, "HISS": -1.26, "TASK": -2.2}, "0/−1": {"HSE06": -0.49, "HISS": -0.24, "TASK": -0.9}}, "passivated": "No deep level was found."}, "agreement_of_the_functionals": {"spread_of_the_binding_energy_at_mid-gap": "0.28 eV, or 7% of HSE06's binding energy", "all_give_the_reaction_with_the_elements_one_sign": true, "all_give_one_effect_on_the_gap": true}, "bare_at_mid-gap_in_HSE06": [{"charge": "−1", "net_spin_moment_mu_B": 0, "atoms": [{"atom": "N139", "bonds_angstrom": {"Si175": 1.653, "Si155": 1.656}, "bond_angles_degrees": [131.8], "iao_charge": -1.19, "iao_charge_in_the_clean_stack": -1.03}], "largest_move_of_a_host_atom_angstrom": {"within 5 Å": 0.2, "beyond": 0.04}, "localised_orbitals": [{"eV": -1.32, "spin": "both", "filling": 1.0, "share_on_the_near_atoms": 0.38, "largest_shares": {"N139": 0.24, "N217": 0.05}}, {"eV": -1.0, "spin": "both", "filling": 1.0, "share_on_the_near_atoms": 0.7, "largest_shares": {"N139": 0.46}}], "included_correction_for_periodic_images_eV": 0.11}], "passivated_in_HSE06": [{"charge": "0", "net_spin_moment_mu_B": 0, "atoms": [{"atom": "N139", "bonds_angstrom": {"H140": 1.017, "Si155": 1.744, "Si175": 1.759}, "bond_angles_degrees": [109.8, 115.8, 132.6], "iao_charge": -1.03, "iao_charge_in_the_clean_stack": -1.03}, {"atom": "H140", "bonds_angstrom": {"N139": 1.017}, "iao_charge": 0.31, "iao_charge_in_the_clean_stack": 0.31}], "distances_across_the_defect_angstrom": {"N139–H140": 1.02}, "largest_move_of_a_host_atom_angstrom": {"within 5 Å": 0.0, "beyond": 0.0}, "included_correction_for_periodic_images_eV": 0.0, "near_atoms_angstrom": {"N139": [-0.07, -0.02, 0.5], "H140": [0.07, 0.02, -0.5], "Si175": [-1.72, -0.47, 0.87], "Si155": [1.39, -0.01, 1.46], "N235": [2.69, -0.71, 0.49], "N233": [-1.98, -2.01, -0.08], "N251": [-2.73, 0.94, 0.55], "H130": [0.64, -2.82, -0.83], "Si178": [-1.84, 2.41, 0.59], "N217": [0.93, -0.83, 2.83], "N221": [-0.67, 2.52, 1.75], "N250": [-1.17, 2.76, -0.94], "N133": [-0.27, 0.86, -3.1], "N237": [1.89, 1.48, 2.22], "Si172": [1.04, 2.74, 1.53], "N229": [2.2, -0.02, -2.51], "N213": [-2.15, -0.72, 2.54], "Si171": [3.25, -0.08, -1.08], "H134": [-0.89, 1.64, -2.9]}}], "hydrogen's_vibrations_in_r²SCAN": {"charge": "0", "stretches_with_only_that_bond's_atoms_moving_per_cm": [{"bond": "N139–H140", "length_angstrom": 1.02, "with_H": {"harmonic": 3436, "anharmonic_fundamental": 3279}, "with_D": {"harmonic": 2510, "anharmonic_fundamental": 2427}}], "harmonic_modes_of_its_H_with_all_other_atoms_held_per_cm": [514, 1175, 3328], "their_zero_point_energy_eV": {"H": 0.311, "D": 0.22}}, "higher_forms_with_the_passivant": {"charge 0": {"r²SCAN": [{"eV_higher": 1.0, "net_spin_moment_mu_B": 0, "new_bonds_angstrom": {"N139–Si178": 1.94}, "broken_bonds_angstrom": {"Si178–N215": 2.78}}]}}, "run_times": ["r²SCAN relaxation in our DFT code, 38 runs (252 to 254 atoms): 48 to 582 s each on 16 vCPUs (AMD EPYC, AMD EPYC 9755, Intel Xeon, Intel Xeon Platinum 8488C).", "search of the defect's forms with the learned potential PET-MAD, 4 runs (252 to 254 atoms): 223 to 314 s each on 16 vCPUs (AMD EPYC).", "r²SCAN single point with a search for lower states in our DFT code, 5 runs (253 to 254 atoms): 81 to 457 s each on 16 vCPUs (AMD EPYC, Intel Xeon).", "r²SCAN rough single points on the proposed forms in our DFT code, 8 runs (252 to 254 atoms): 45 to 171 s each on 16 vCPUs (AMD EPYC, Intel Xeon).", "r²SCAN single point with a search for lower states in our DFT code, 2 runs (252 atoms): 10 to 11 s each on one H100.", "HSE06 relaxation in our DFT code, 6 runs (253 to 254 atoms): 264 to 1,405 s each on 16 vCPUs (AMD EPYC, Intel Xeon).", "HSE06 single point with a search for lower states in our DFT code, 4 runs (253 to 254 atoms): 389 to 1,078 s each on 32 vCPUs (AMD EPYC, Intel Xeon).", "HSE06 relaxation in our DFT code, 4 runs (252 to 253 atoms): 19 to 30 s each on one H100.", "HSE06 single point with a search for lower states in our DFT code, 4 runs (252 to 253 atoms): 29 to 53 s each on one H100.", "HISS single point with a search for lower states in our DFT code, 4 runs (252 to 253 atoms): 48 to 61 s each on one H100.", "HISS single point with a search for lower states in our DFT code (253 atoms): 376 s on 32 vCPUs (AMD EPYC).", "TASK single point with a search for lower states in our DFT code, 3 runs (252 atoms): 11 to 21 s each on one H100.", "TASK single point with a search for lower states in our DFT code (253 atoms): 80 s on 16 vCPUs (AMD EPYC).", "relaxations with a learned potential, and not DFT, 7 runs (253 to 254 atoms): 4 to 14 s each on one shared H100.", "r²SCAN displacements of hydrogen in our DFT code (253 atoms): 994 s on 16 vCPUs (Intel Xeon)."]}